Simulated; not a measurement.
{"formula": "SrS", "space_group": "Fm-3m", "property": "the gap and the moments in HISS, a hybrid with two range separations", "method": {"name": "a middle-range hybrid, starting from the crystal as relaxed in r²SCAN+rVV10", "program": "dft", "run_in": "HISS", "in_general": "HISS has exact exchange only at middle range (Lucero et al., 2012). Spin–orbit coupling and zero-point motion are left out. Allowing for those, in our tests it usually beat HSE06 in main-group semiconductors above 1.5 eV (tetrahedral ones mostly within 0.3), copper and silver halides, and wide-gap ionic crystals, though there it stays too narrow. Narrower gaps were too wide, and transition-metal oxides' by up to 3 eV. The DFT code gives the levels and the moments, and our own scripts find the band edges among them.", "caveats": ["The authors of HISS fitted its three parameters partly to the band gaps of a small set of solids, and this crystal may have been among them."]}, "notes": ["The DFT code calculated the crystal as relaxed in r²SCAN+rVV10, with no atom moved, in HISS, which has exact exchange only at middle range, on PBE: at most 36%, where two electrons are 0.8 Å apart, and none where they meet or are far apart."], "structure": {"cell": {"a": 6.017}, "sites": [["Sr", "4a", 0, 0, 0], ["S", "4b", 0.5, 0.5, 0.5]], "relaxed_in": "r²SCAN+rVV10", "starting_structure": "a measured one from the Crystallography Open Database"}, "values": {"band_gap_by_HISS_in_eV": 3.88, "excess_of_the_least_direct_gap_over_the_band_gap_by_HISS_in_eV": 0.54}, "notes_on_the_results": {"notes": ["Band gap (HISS): 3.88 eV, indirect, from Γ to X. The least direct gap is 4.43 eV, at X. r²SCAN+rVV10's own gap is 2.85 eV, and its least direct gap is 3.33 eV."]}, "run_times": {"this_calculation": ["HISS single point (2 atoms, 6×6×6 k-mesh): 4 s on 16 vCPUs (Intel Xeon)."]}}